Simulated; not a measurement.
{"formula": "Na2BiNpO6", "space_group": "P2_1/c", "property": "relaxed structure and formation energy", "method": {"name": "r²SCAN", "program": "dft", "known_error": "On compounds of Pa to Cm in our tests, with or without rVV10, it missed over 50 measured formation enthalpies by 0.07 to 0.08 eV per atom and 147 volumes by 2.2% on average."}, "notes": ["A learned potential took the relaxation's first steps, and DFT finished it. No distortion of lower symmetry was looked for, except any that an order of spins or orbitals brings, so the crystal may be unstable against one.", "The values with spin–orbit coupling rest on a further run, with no atom moved. All the others leave it out. With Pa to Cm we haven't tested the coupling's effect on the formation energy against measurement, and it can differ much between functionals and between programs.", "The hull is built from a list of measured and predicted phases of these elements, in the same method. Most of those were relaxed by a learned potential and then loosely by DFT, which in a few left the potential's cell as it was.", "In our tests the cohesive energies of Th to Cm missed by up to 1 eV per atom.", "Without spin–orbit coupling, which lowers free atoms of Tl, Pb, Bi and Po, the cohesive energy is too high.", "A label such as O1 counts that element's sites, in the structure's order.", "Our list of phases has no other structure of this formula, so none was compared.", "Neptunium has no stable isotope, so this crystal is radioactive.", "Where empty 5f levels set the gap, that in r²SCAN can be far narrower than a hybrid functional's, and we haven't tested it against measurement.", "With spin–orbit coupling a gap in r²SCAN is usually too narrow, so it needn't be nearer the real one than the gap without."], "caution": "Some of these results are doubtful; see the notes after them.", "structure": {"cell": {"a": 5.747, "b": 5.928, "c": 10.061, "beta": 124.75}, "sites": [["Na", "4e", 0.2384, 0.0449, 0.7472], ["Bi", "2a", 0, 0, 0], ["Np", "2d", 0.5, 0, 0.5], ["O", "4e", 0.1583, 0.1775, 0.4471], ["O", "4e", 0.2666, 0.7154, 0.4372], ["O", "4e", 0.379, 0.0481, 0.2693]], "relaxed_in": "r²SCAN", "before_relaxation": {"source": "a calculated one from the Alexandria database", "space_group": "P2_1/c", "cell": {"a": 5.825, "b": 5.992, "c": 10.193, "beta": 124.81}, "sites": [["Na", "4e", 0.24, 0.041, 0.7477], ["Bi", "2a", 0, 0, 0], ["Np", "2d", 0.5, 0, 0.5], ["O", "4e", 0.162, 0.1789, 0.4484], ["O", "4e", 0.2675, 0.7169, 0.4401], ["O", "4e", 0.3756, 0.0439, 0.2696]]}}, "values": {"formation_energy_eV_per_atom": -2.146, "energy_above_hull_meV_per_atom": 59, "cohesive_energy_eV_per_atom": 4.73, "band_gap_eV": 0.5, "gap_is_direct": true, "least_direct_gap_eV": 0.5, "density_g_per_cm3": 6.93, "volume_Å3_per_atom": 14.08, "magnetic_order": "none", "formation_energy_with_spin_orbit_eV_per_atom": -2.133, "band_gap_with_spin_orbit_eV": 0.36, "least_direct_gap_with_spin_orbit_eV": 0.36, "dimensions_of_bonding": 3, "is_polar": false, "nearest_neighbours_Å": {"Np–O": 2.01, "Bi–O": 2.31, "Na–O": 2.36}, "neighbours": {"Na": "8 O at 2.36 to 2.98 Å [2 more O at 3.50 to 3.59 Å]", "Bi": "6 O (2 at 2.31, 2 at 2.33 and 2 at 2.34 Å) [BiO₆ octahedron, angles 86 to 94°]", "Np": "6 O (2 at 2.01, 2 at 2.02 and 2 at 2.03 Å) [NpO₆ octahedron]", "O1": "1 Np at 2.01 Å, 1 Bi at 2.31 Å and 3 Na (1 at 2.38, 1 at 2.83 and 1 at 2.89 Å)", "O2": "1 Np at 2.02 Å, 1 Bi at 2.34 Å and 3 Na (1 at 2.39, 1 at 2.78 and 1 at 2.98 Å)", "O3": "1 Np at 2.03 Å, 1 Bi at 2.33 Å and 2 Na at 2.36 and 2.51 Å"}, "shortest_distances_of_other_pairs_Å": {"Na–Bi": 3.38, "Na–Np": 3.41}, "lowest_mixture_of_other_formulas": [{"formula": "Na2NpO4", "space_group": "Pbam", "share_of_atoms": 0.7, "formation_energy_eV_per_atom": -2.678, "structure_is_by_analogy": true}, {"formula": "BiO2", "space_group": "C2/c", "share_of_atoms": 0.3, "formation_energy_eV_per_atom": -1.1, "structure_is_from": "the Materials Project"}], "energy_above_that_mixture_meV_per_atom": 59}, "notes_on_the_results": {"notes": ["With a gap as narrow as this crystal's, r²SCAN can put the wrong valley lowest, as it does in Ge.", "Through its 8 O, Na shares faces with 1 Bi and 1 Np, edges with 4 Na, 2 Bi and 2 Np, and corners with 6 Na, 1 Bi and 1 Np. Through its 6 O, Bi shares faces with 2 Na, edges with 4 Na, and corners with 2 Na and 6 Np. Through its 6 O, Np shares faces with 2 Na, edges with 4 Na, and corners with 2 Na and 6 Bi.", "The formation energy is relative to bcc Na, rhombohedral Bi, α-Np and O₂ molecules.", "No moments survive from a start with parallel spins.", "The band gap is direct, at Γ.", "Spin–orbit coupling changes the gap by at most a third, and on average narrows the direct gaps by under a third of the least one, so the bands are taken not to be inverted by it."]}, "run_times": {"relaxation_and_ground_state": ["The learned potential PET-OMat, first guess at the structure, which DFT may not use (20 atoms): 8 s on 4 vCPUs (AMD EPYC).", "r²SCAN single point, 2 runs (20 atoms): 12 s (48 k-points) and 2.4 min (36 k-points, spin-polarised) on 4 vCPUs.", "r²SCAN single point, 3 runs (20 atoms): from 13 s (192 k-points) to 62 s (36 k-points, spin-polarised) on 16 vCPUs, summing to 94 s.", "r²SCAN relaxation (20 atoms, 72 k-points, 6 steps): 21 s on 16 vCPUs (AMD EPYC).", "r²SCAN single point with band energies, 2 runs (20 atoms, 90 k-points): 6 s (bands at 11 k-points) and 13 s (bands at 149 k-points) on 16 vCPUs (AMD EPYC).", "r²SCAN+SOC single point with band energies, 2 runs (20 atoms, 48 k-points): 2.2 min (bands at 15 k-points) and 8.8 min (with a search for the band edges over many further k-points) on 16 vCPUs (Intel Xeon).", "Together these used 3.7 vCPU-hours."]}}